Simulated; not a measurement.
{"formula": "UCu5Sn", "space_group": "P6_3/mmc", "property": "Bader charges", "method": {"name": "r²SCAN, with Bader's analysis of the density", "program": "our DFT code", "known_error": "In our tests on over 100 crystals, our DFT code's and VASP's mean charges of an element differed by 0.01 e in the median, and by about 0.3 e at most, in perchlorates, where our DFT code's match a calculation with all the electrons."}, "notes": ["Sites are numbered by element in the order of the structure's list, and are given only where an element's atoms differ by 0.05 e or more.", "A Bader charge is not an oxidation state: in a salt it's usually smaller, and in an alloy it also counts how the atoms share the space.", "Our own script averages the atoms' charges, and gives any maximum of the density on a bond between two like atoms of a non-metal or metalloid to those atoms.", "Electrons between the atoms, as in an electride, count as an atom's unless the density has a maximum there.", "The values leave out spin–orbit coupling.", "The remaining notes are on the crystal's structure and ground state.", "A partly filled 5f shell has several states in r²SCAN, and a calculation can end in one that is up to 0.1 eV per atom above the lowest, with another gap and another ranking of the magnetic orders. In our tests, r²SCAN's volumes for metals with moments on uranium ran from 4% too small to 7% too large.", "DFT can miss strong correlation in the 5f bands of uranium, so the real states at the Fermi level may be quite different.", "r²SCAN can give a metal moments that are too large, or that the real one lacks, and can choose the wrong order."], "caution": "The crystal's structure or ground state is in some doubt; see the notes after the results.", "structure": {"cell": {"a": 4.961, "c": 20.306}, "sites": [["U", "2a", 0, 0, 0], ["U", "2c", "1/3", "2/3", 0.25], ["Cu", "2b", 0, 0, 0.25], ["Cu", "2d", "1/3", "2/3", 0.75], ["Cu", "4f", "1/3", "2/3", 0.5453], ["Cu", "12k", 0.1663, 0.3326, 0.6479], ["Sn", "4f", "1/3", "2/3", 0.0845]], "relaxed_in": "r²SCAN", "starting_structure": "a calculated one from the Materials Project"}, "values": {"mean_charges_e": {"U": 1.46, "Cu": -0.26, "Sn": -0.17}, "charges_of_unlike_sites_e": {"U1": 1.43, "U2": 1.49, "Cu1": -0.3, "Cu2": -0.34, "Cu3": -0.32, "Cu4": -0.22}, "mean_basin_volumes_Å3": {"U": 20.8, "Cu": 13.3, "Sn": 21.1}}, "ground_state": {"method": "r²SCAN", "program": "our DFT code", "energy_above_hull_meV_per_atom": 0, "magnetic_order": "antiferromagnetic"}, "notes_on_the_results": {"notes": ["The remaining notes are on the crystal's structure and ground state.", "The ground state's moments on uranium are the spins alone, without the orbital moments that spin–orbit coupling brings. The real moments on uranium, and their order, may be quite different, and in many such metals they vanish.", "In its magnetic order, a distortion strains the crystal by up to 0.3%, which is averaged out in the structure that is given."]}, "run_times": {"this_property": ["Our DFT code, r²SCAN single point with Bader charges (56 atoms, 150 k-points, spin-polarised): 2.2 h on 16 vCPUs (Intel Xeon)."]}}